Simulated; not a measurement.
{"property": "XPS core-level shifts at a defect", "host": "β-Ga₂O₃", "formula": "Ga2O3", "space_group": "C2/m", "defect": "Cl on a site of O", "symbol": "Cl_O(+1)", "charge": 1, "series": ["Core-level shifts of the host's atoms around a guest on a site of O in β-Ga₂O₃"], "method": "Every value is calculated by DFT, and not measured, in the plane-wave PAW program VASP 6.6.1. The cell has 170 sites, on a lattice from r²SCAN in our DFT code, with one mean-value k-point, a cutoff of 410 eV, a finer grid for the density than usual and the PAW files Cl_GW, Ga_d_GW and O. The start is the lowest state of this charge in an earlier search of many sites, shapes and spins, in r²SCAN and HSE06. Its relaxation is in the meta-GGA r²SCAN, as a closed shell. That state's bonds, charges and core levels are used to choose at most three atoms, within 5.5 Å of the defect. On that structure, r²SCAN, the screened hybrid HSE06 and the GGA PBEsol give each one's binding energy as the difference of two total energies (ΔSCF), without and with a whole core hole. Its electron leaves the cell, the valence electrons relax, and the atoms and the other core electrons are held. The hole has no spin, and there is no spin–orbit coupling. Such an energy holds a constant of the PAW file, so only its shift is given, from a reference in the same supercell. Our own code aligns each cell with the perfect one by its far atoms' core levels, and takes out the potential of a charged defect's images, as Kumagai and Oba's point charges (Phys. Rev. B 89, 195205) in the crystal's calculated static permittivity. Bader charges are from critic2, with the smooth valence density summed in the whole density's basins, so they can differ from all-electron ones. The warm-ups start from neutral atoms' density, which in a charged cell draws a harmless warning from VASP's mixer (BRMIX).", "definitions": "A positive shift is to a higher binding energy. It's that between two peaks of one sample, with one Fermi level, in the limit of few defects. A defect that moves the Fermi level also moves all the peaks together, which isn't counted. A charged defect's own potential is counted, with no screening by free carriers or by a nearby defect of the other sign. The initial-state part is from the Kohn–Sham core level in the ground state, and the screening part is the rest, which is negative where the electrons screen the hole better than at the reference. The final state is the one that an SCF with a closed shell reached, and there are no satellites, widths or intensities. Few atoms lie beside a dilute defect, so a shift doesn't show that its peak could be seen. A small v is a vacancy.", "lab_check": "This method missed its lab check, whose mark was a mean miss of 25%. On 36 shifts of a host's atom with one or two known bonds changed, r²SCAN's mean miss was 0.63 eV, or 56% of the measured shifts' mean size (59% in HSE06 and 52% in PBEsol). Of the 34 that were measured at 0.3 eV or more, it gave 33 the right sign and 1 almost no shift, but it gave the smaller shift of Si–H in silicon the wrong sign. All are lines of O, C, Si, Ge or As, so no metal's line was checked, and none was measured at a lone defect in a bulk crystal. They are of the same bond at a surface, at an interface or in a film, where its strain, screening and charge differ. Our shift was too large in 13 of the 14 where our defect was charged (mostly O–H), and too small in 15 of the 22 where it was neutral. On 6 shifts between two forms of a guest, mostly in heavily doped or implanted samples, r²SCAN's mean miss was 2.55 eV (89%), with every sign right. Most of that miss is from two shifts in SiO₂ between forms of opposite charge, which it made about 2.5 times too large.", "known_error": "In our tests in r²SCAN, a cell about twice as large moved 35 shifts at 16 charged defects by a mean 0.02 eV (1.5% of their mean size) and at most 0.08, and 12 shifts at 6 neutral ones by a mean 0.04 eV (6%) and at most 0.15, at a deep defect in silicon. A cutoff of 600 eV with harder PAW files for the light elements moved 20 shifts by a mean 0.01 eV (0.7%). Like atoms' core levels in the perfect cells differ by up to 0.04 eV, and mostly by under 0.01, so a shift of under 0.1 eV means little. Searching 61 defects again, with three times the random moves, found a lower state at 7 of their 183 stable charges (4%).", "notes": ["Cl's own line isn't given, as this defect is the reference for Cl's other forms in this crystal."], "lines": [{"line": "Ga 2p", "atom": "Ga2", "which": "the Ga whose bonds the defect changes most, or one of several such, which is on or near a site of its own, 2.3 Å from the nearest part of the defect", "neighbours_in_r²SCAN": "3 O at 1.80 to 1.81 Å and 1 Cl at 2.27 Å", "Bader_charge_in_r²SCAN_e": 1.86, "against": "the line of Ga on the same kind of site in the perfect crystal", "shift_eV": {"r²SCAN": 0.97, "HSE06": 0.97, "PBEsol": 0.89}, "shift_from_the_mean_line_of_all_its_sites_eV": {"r²SCAN": 1.01, "HSE06": 1.02, "PBEsol": 0.96}, "agreement_between_methods": "The three methods agree on the sign. They span 0.08 eV, or 8% of their mean size.", "parts_in_r²SCAN_eV": {"initial_state": 1.11, "screening": -0.14}, "alignment_and_images_included_in_r²SCAN_eV": 0.35, "reference_sites_in_r²SCAN": [{"is_this_atom's": true, "share": 0.5, "neighbours": "4 O at 1.84 to 1.87 Å", "Bader_charge_e": 1.91, "shift_from_the_mean_eV": 0.04}, {"share": 0.5, "neighbours": "6 O at 1.94 to 2.08 Å", "Bader_charge_e": 2.0, "shift_from_the_mean_eV": -0.04}]}, {"line": "O 1s", "atom": "O9", "which": "of the O at and around the defect, the one with the largest initial-state shift, which is on or near a site of its own, 2.9 Å from the nearest part of the defect", "neighbours_in_r²SCAN": "4 Ga at 1.89 to 2.06 Å", "Bader_charge_in_r²SCAN_e": -1.3, "against": "the line of O on the same kind of site in the perfect crystal", "shift_eV": {"r²SCAN": 0.56, "HSE06": 0.57, "PBEsol": 0.53}, "shift_from_the_mean_line_of_all_its_sites_eV": {"r²SCAN": 0.66, "HSE06": 0.67, "PBEsol": 0.64}, "agreement_between_methods": "The three methods agree on the sign. They span 0.04 eV, or 7% of their mean size.", "parts_in_r²SCAN_eV": {"initial_state": 0.64, "screening": -0.08}, "alignment_and_images_included_in_r²SCAN_eV": 0.35, "reference_sites_in_r²SCAN": [{"is_this_atom's": true, "share": 0.33, "neighbours": "4 Ga at 1.87 to 2.08 Å", "Bader_charge_e": -1.31, "shift_from_the_mean_eV": 0.1}, {"share": 0.33, "neighbours": "3 Ga at 1.84 to 1.94 Å", "Bader_charge_e": -1.3, "shift_from_the_mean_eV": 0.12}, {"share": 0.33, "neighbours": "3 Ga at 1.84 to 1.94 Å", "Bader_charge_e": -1.3, "shift_from_the_mean_eV": -0.22}]}], "structure_in_r²SCAN": {"shape": "One Cl lies 0.37 Å from a 3-fold site of O, with 3 Ga at 2.27 to 2.39 Å and 5 O at 2.84 to 2.88 Å. The site of O that holds Cl is of kind 3 of 3, which has 3 Ga at 1.84 to 1.94 Å in the perfect crystal.", "largest_force_eV_per_Å": 0.02, "triplet_above_the_closed_shell_at_this_structure_and_k_point_eV": 3.62, "nearest_and_most_shifted_atoms": {"columns": "atom, x, y and z (Å from the defect's middle), Bader charge (e), and initial-state shift (eV; Ga 2p and O 1s) from its own site in the perfect crystal, or for one of the defect's own atoms from its reference", "rows": ["Cl1 0.000 0.000 0.000 -0.63 –", "Ga2 -0.961 0.004 -2.062 +1.86 +1.11", "Ga3 -0.707 1.671 1.549 +1.96 +0.78", "Ga4 -0.702 -1.670 1.559 +1.96 +0.78", "O5 2.169 -1.525 -1.022 -1.29 +0.22", "O6 2.167 1.527 -1.026 -1.29 +0.23", "O7 1.232 1.548 2.084 -1.30 +0.39", "O8 1.230 -1.544 2.093 -1.30 +0.37", "O9 -0.822 0.004 2.760 -1.30 +0.64", "O10 0.609 -0.001 -2.971 -1.30 +0.50", "O11 -1.804 -1.572 -1.872 -1.28 +0.56", "O12 -1.808 1.576 -1.871 -1.28 +0.57", "O13 -0.308 -3.063 0.265 -1.29 +0.36", "O14 -0.310 3.065 0.258 -1.29 +0.36", "Ga15 2.583 -1.532 0.775 +1.91 +0.34", "Ga16 2.589 1.538 0.766 +1.91 +0.34", "O17 -2.532 -1.522 1.038 -1.29 +0.50"]}, "primitive_cell_Å": ["0.0000 3.0398 0.0000", "-1.3888 0.0000 5.6410", "6.1283 -1.5199 0.0022"], "supercell_matrix": [[-2, -2, -1], [-4, 1, 0], [1, -1, -2]], "nearest_image_Å": 12.6}, "run_times": ["r²SCAN relaxation in VASP, with core levels and a triplet's single point (170 atoms): 1,402 s on 16 vCPUs (Intel Xeon).", "r²SCAN relaxation of the perfect cell in VASP, with core levels (170 atoms): 1,010 s on 16 vCPUs (AMD EPYC).", "r²SCAN single point in VASP, and its Bader charges in critic2, 2 runs (170 atoms): 614 to 644 s each on 16 vCPUs (AMD EPYC).", "r²SCAN single points without a core hole and with each, in VASP, from a semilocal warm-up, 3 runs (170 atoms): 1,488 to 2,180 s each on 16 vCPUs (AMD EPYC).", "HSE06 single point without a core hole, in VASP, from a semilocal warm-up, 2 runs (170 atoms): 2,408 to 3,695 s each on 16 vCPUs (AMD EPYC, Intel Xeon).", "HSE06 single point with a core hole, in VASP, from a semilocal warm-up, 7 runs (170 atoms): 2,048 to 2,831 s each on 16 vCPUs (AMD EPYC, Intel Xeon).", "PBEsol single points without a core hole and with each, in VASP, from a semilocal warm-up, 3 runs (170 atoms): 679 to 856 s each on 16 vCPUs (AMD EPYC, Intel Xeon).", "PBEsol single point without a core hole, in VASP, from a semilocal warm-up (170 atoms): 371 s on 16 vCPUs (AMD EPYC)."]}